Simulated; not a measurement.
{"formula": "ZrCrAl", "space_group": "Amm2", "property": "band gap", "method": {"name": "HSE06, without phonons or spin–orbit coupling", "program": "dft", "known_error": "In our tests HSE06 closed several narrow gaps, of up to 0.3 eV, and an optical one of 0.75 eV. A zero can also be false where the real crystal has a lower symmetry."}, "notes": ["The remaining notes are on the crystal's structure and ground state.", "r²SCAN puts the magnetic metals Cr, Fe and Co too low in energy beside many of their compounds, so one that has been made can seem unstable, most of all where that element is among its competing phases.", "r²SCAN can give a metal moments that are too large, or that the real one lacks, and can choose the wrong order.", "r²SCAN's large moments on Cr made several metals' volumes over 5% too large in our tests."], "values": {"band_gap_eV": 0.0}, "structure": {"cell": {"a": 8.592, "b": 5.43, "c": 9.027}, "sites": [["Zr", "4c", 0.1797, 0, 0], ["Zr", "4c", 0.3099, 0, 0.3314], ["Cr", "2a", 0, 0, 0.498], ["Cr", "2b", 0.5, 0, 0.8333], ["Cr", "4d", 0, 0.2423, 0.2591], ["Al", "4c", 0.2459, 0, 0.6688], ["Al", "4e", 0.5, 0.2449, 0.0775]], "relaxed_in": "r²SCAN", "starting_structure": "a calculated one from the Alexandria database"}, "ground_state": {"method": "r²SCAN", "program": "dft", "energy_above_hull_meV_per_atom": 84, "band_gap_eV": 0.0, "magnetic_order": "ferrimagnetic"}, "notes_on_the_results": {"notes": ["Neither spin has a gap at the Fermi level in HSE06."]}, "run_times": {"this_property": ["HSE06 single point with band energies (12 atoms, 90 k-points, bands at 16 k-points, spin-polarised): 1.9 min on 16 vCPUs (Intel Xeon).", "HSE06 single point (12 atoms, 90 k-points, spin-polarised): 43 s on 16 vCPUs (AMD EPYC).", "Together these used 43 vCPU-minutes."]}}